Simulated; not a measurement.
{"film": "amorphous InGaZnO₄ of low density (4.75 g/cm³)", "defect": "one added H", "method": "Plane-wave PAW DFT in VASP 6.6.1, with the potentials In_d, Ga_d_GW, Zn, O and H, at 450 eV, in a periodic amorphous cell of about 72 metal atoms, made self-consistent at the one k-point (¼, ¼, ¼). Each run begins with a rough one in PBEsol, which in a charged cell gives a BRMIX warning, as it starts from neutral atoms. Every run is a single point at a structure that r²SCAN relaxed in our DFT code, in a cell that a learned potential had quenched. A defect's structure is a minimum from a search about one site. It needn't be the lowest there, nor its charge the stable one. The cell has one defect for about 100 O, and a uniform background cancels any charge. Its O are matched to the perfect film's by the least movement, which also names any vacant site, and a distance from the defect is from the nearest of that site and its H. r²SCAN and LAK are meta-GGAs, and HSE06 is a screened hybrid. A quadrupole coupling, as NMR sees it, is C_Q = eQV_zz/h, where V_zz is the largest principal value in size of the electric field gradient at the nucleus, with the atoms at rest and no spin. η is that tensor's asymmetry, from 0 to 1, and near 1 the sign of C_Q means little. Q is 2.85783 for ²H, −25.58 for ¹⁷O, 772 for ¹¹⁵In, 107 for ⁷¹Ga and 122 for ⁶⁷Zn, in mb (Pyykkö, Mol. Phys. 116, 1328, 2018), the last good to 8%. The cores are frozen, so their polarisation is left out. The atoms described are any H, any hydroxyl's O, the nearest metal to any H on metal and, where electrons are trapped, the nearby metal or pair of metals whose spheres gain most s electrons in r²SCAN. Beside an H, those must also match the metals that hold the electrons in our DFT code. If that leaves no O or no metal, the most changed one is added, which is that within 4 Å whose 1s level the defect moves most, up or down. In, Ga and Zn count as bonded to O within 2.65, 2.35 and 2.5 Å, and to H within 2.45, 2.2 and 2.25, and H to O within 1.3.", "film's_making": "The film is modelled by 8 cubic, periodic and stoichiometric cells of 168 atoms, with no surface and no hydrogen of their own. A learned potential cooled each from a melt, at 10 K/ps from 1,900 to 700 K, in a swollen box that it then released, which left it less dense, with wider voids. r²SCAN relaxed the cells to zero pressure, though a cube keeps a shear stress of about 1 GPa, and aged them: it put a vacancy (neutral, and +2) or a proton at each O, or a hydride beside each metal atom, relaxed, undid that and relaxed again, and kept any form that was over 0.04 eV lower with no O–O or metal–metal bond. A wider search can still find lower ones. A sputtered or ALD film isn't made so, and its structure may differ.", "known_errors": "Against PySCF's r²SCAN with all electrons in 11 small molecules, the gradients at In, Ga and Zn were on average 10 to 12% too small with the usual potentials, and 2 to 4% with semicore ones, which free the next s and p shells. With either they were about 4% too small at O, and 3% too large at H. In four cells of amorphous InGaZnO₄, semicore potentials raised In's by 10%, Ga's by 9% and Zn's by 4%. No value here is corrected for that. In five defects' cells with the usual potentials, a cutoff of 600 eV or four k-points moved an element's in r²SCAN by under 1% on average. No larger cell was tried, and no second code has repeated a film.", "lab_check": "Against seven measured couplings of Zn, Ga and O in crystalline oxides and hydroxides, r²SCAN's median miss was 20%, which misses our bar of 15%, LAK's 20% and HSE06's 18%. r²SCAN's were 20 to 26% too small at three Ga, 43% at the one Zn, and up to 17% too large at three O. With semicore potentials, which we tried afterwards, its median miss was 18%. We found none at In or H, or in a film.", "series": "Quadrupole couplings: added H atoms in amorphous InGaZnO₄ of low density (4.75 g/cm³)", "cell": {"name": "cell 8, site 114", "atoms_with_no_defect": "In24 Ga24 Zn24 O96", "side_Å": 13.98, "film's_density_g/cm³": 4.75}, "charge": "−1", "hydrogen_is": "H on metal", "atoms_within_4_Å_of_the_defect_or_described_below,_by_their_numbers_in_this_cell,_xyz_in_Å": "H 168: 0.00 0.00 0.00; Ga 46: -0.68 0.44 1.34; In 8: 0.83 1.89 -0.96; O 131: 1.39 -1.94 -0.55; O 153: 2.39 1.15 0.13; Zn 51: 2.48 -0.78 0.56; O 96: -2.49 0.53 0.83; O 135: 0.12 2.00 1.84; O 103: 0.61 0.68 -2.63; O 134: -1.65 -2.42 -0.03; O 129: -0.87 -0.56 2.82; Ga 45: -2.52 1.49 -0.78; Ga 25: 0.12 -3.02 0.24; O 110: -2.23 0.23 -2.07; O 114: -1.13 2.74 -0.77; In 12: 1.39 -1.35 -2.56; O 115: 2.16 -0.34 2.48; Zn 63: 2.04 1.66 2.02; Ga 30: -3.04 -1.38 0.59; Zn 66: 0.68 -1.64 3.03; Ga 39: -1.00 0.16 -3.46; O 149: 0.43 -3.20 2.01", "about_this_form": ["This form came from a search for H on metal, which usually isn't the lowest at this charge: in r²SCAN a hydroxyl beside a metal–metal bond is often lower.", "The film doesn't go back once this defect is undone, so its changes include a lasting rearrangement."], "nuclei": [{"nucleus": "²H of atom 168", "is": "an H on metal", "neighbours_(and_how_many_O_each_metal_has)": "Ga at 1.57 Å (3 O), In at 2.28 Å (4 O); nearest O at 2.45 and 2.66 Å", "C_Q_MHz": {"r²SCAN": 0.069, "LAK": 0.072, "HSE06": 0.07}, "η": {"r²SCAN": 0.17, "LAK": 0.16, "HSE06": 0.17}}, {"nucleus": "¹⁷O of atom 153", "is": "the most changed O within 4 Å", "neighbours_(and_how_many_O_each_metal_has)": "Zn at 1.98 Å (4 O), Zn at 1.98 Å (4 O), In at 2.05 Å (4 O)", "from_the_defect_Å": 2.66, "in_the_perfect_film": "Ga at 1.89 Å (4 O), In at 2.08 Å (4 O), Zn at 2.10 Å (4 O), Zn at 2.25 Å (4 O)", "moved_from_there_Å": 1.43, "in_the_perfect_film_in_r²SCAN": {"C_Q_MHz": 3.3, "η": 0.81}, "C_Q_MHz": {"r²SCAN": 4.06, "LAK": 3.83, "HSE06": 4.11}, "η": {"r²SCAN": 0.55, "LAK": 0.51, "HSE06": 0.61}}, {"nucleus": "⁷¹Ga of atom 46", "is": "the nearest metal to an H on metal", "neighbours": "O at 1.79, 1.83 and 1.88 Å; H at 1.57 Å; nearest metal Ga at 3.00 Å", "from_the_defect_Å": 1.57, "in_the_perfect_film": "O at 1.81, 1.82, 1.85 and 1.89 Å; nearest metal Zn at 2.72 Å", "moved_from_there_Å": 0.27, "in_the_perfect_film_in_r²SCAN": {"C_Q_MHz": 20.0, "η": 0.78}, "C_Q_MHz": {"r²SCAN": 21.7, "LAK": 21.6, "HSE06": 22.4}, "η": {"r²SCAN": 0.81, "LAK": 0.82, "HSE06": 0.81}}], "other_atoms_within_4_Å": {"columns": "the atom (and its neighbours), its distance from the defect in Å, C_Q in MHz in the perfect film in r²SCAN, the same here in r²SCAN, LAK and HSE06, and η here in r²SCAN", "rows": ["In 8 (4 O and 1 H, was 4 O) 2.28 -218 258 255 272 0.39", "O 131 (InGaZn) 2.45 6.10 6.23 5.81 6.38 0.21", "Zn 51 (4 O) 2.66 27.5 -14.8 -15.1 -15.4 0.40", "O 96 (Ga3) 2.68 3.75 3.01 2.77 3.17 0.74", "O 135 (GaZn2) 2.73 3.72 4.07 3.78 4.22 0.23", "O 103 (In2Ga) 2.79 5.26 4.98 4.64 5.13 0.42", "O 134 (Ga2Zn) 2.93 -5.07 -5.58 -5.27 -5.79 0.81", "O 129 (GaZn2) 3.00 3.77 4.71 4.32 4.92 0.23", "Ga 45 (4 O) 3.03 -8.5 -5.8 -5.8 -6.1 0.81", "Ga 25 (4 O) 3.04 9.4 9.6 9.7 10.2 0.82", "O 110 (InGa2) 3.05 5.11 5.24 4.89 5.43 0.65", "O 114 (InGa2) 3.06 5.19 5.84 5.38 6.06 0.36", "In 12 (5 O) 3.21 127 -139 -136 -147 0.67", "O 115 (InZn3) 3.31 3.29 2.98 2.85 3.05 0.22", "Zn 63 (4 O) 3.31 33.0 -13.0 -13.2 -13.6 0.97", "Ga 30 (4 O) 3.40 21.7 25.2 25.5 25.9 0.19", "Zn 66 (4 O) 3.51 25.5 21.6 21.7 21.9 0.34", "Ga 39 (4 O) 3.60 18.3 14.8 14.8 15.2 0.92", "O 149 (GaZn2) 3.80 5.24 5.40 4.89 5.57 0.48"]}, "run_times": ["r²SCAN ground state, with core levels and field gradients, in VASP, 2 runs (168 to 169 atoms): 868 to 1,013 s each on 16 vCPUs (AMD EPYC).", "LAK ground state, with core levels and field gradients, in VASP (169 atoms): 1,310 s on 16 vCPUs (AMD EPYC).", "HSE06 ground state, with core levels and field gradients, in VASP (169 atoms): 2,441 s on 16 vCPUs (AMD EPYC)."]}